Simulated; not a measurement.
{"formula": "RbKPu2Cl8", "space_group": "P2/m", "property": "refractive index and optical absorption", "method": {"name": "r²SCAN+rVV10 by independent particles, moved to HSE06's gap, without excitons, local fields, phonons or spin–orbit coupling", "program": "dft", "known_error": "We have no test on magnets, and in our tests on 54 other crystals with direct gaps over 1.2 eV, it missed the refractive index measured below the gap by 3% on average."}, "notes": ["Spin–orbit coupling, which is left out, splits a partly filled f shell, and may change the gap and this spectrum markedly.", "The onsets share the error of HSE06's gap. We have no test on such magnets, and in our tests on four magnetic dioxides of actinides HSE06 missed the measured gap by 0.3 eV on average.", "The remaining notes are on the crystal's structure and ground state.", "A partly filled 5f shell has several states in r²SCAN, and a calculation can end in one that is up to 0.1 eV per atom above the lowest, with another gap and another ranking of the magnetic orders.", "r²SCAN puts the filled 5f levels of plutonium too high and the empty ones too low, so the real gap may be much wider than r²SCAN's, as it was by 1.5 to 2 eV in our tests of three dioxides.", "With spin–orbit coupling a gap in r²SCAN+rVV10 is usually too narrow, so it needn't be nearer the real one than the gap without.", "r²SCAN+rVV10 can choose the wrong magnetic order, or give one to a crystal that really has none."], "caution": "Some of these results are doubtful; see the notes after them.", "structure": {"cell": {"a": 6.111, "b": 8.634, "c": 7.506, "beta": 89.92}, "sites": [["Rb", "1a", 0, 0, 0], ["K", "1b", 0, 0.5, 0], ["Pu", "2l", 0.5, 0.2521, 0.5], ["Cl", "2m", 0.2595, 0, 0.6216], ["Cl", "2n", 0.2574, 0.5, 0.6296], ["Cl", "4o", 0.2743, 0.2586, 0.1983]], "relaxed_in": "r²SCAN+rVV10", "starting_structure": "a calculated one from the Alexandria database"}, "values": {"refractive_index_at_long_wavelengths": 1.62, "electronic_permittivity": 2.63, "refractive_index_at_589_nm": 1.64, "refractive_index_at_589_nm_by_polarisation": {"at 31° from a": 1.59, "along b": 1.66, "at 30° from c": 1.67}, "birefringence_at_long_wavelengths": 0.071, "birefringence_at_589_nm": 0.076, "abbe_number": 50, "onset_of_direct_absorption_at_1_per_μm_eV": 5.54, "onset_above_band_gap_eV": 1.88, "onset_of_direct_absorption_at_10_per_μm_eV": 6.2, "direct_absorption_at_589_nm_per_μm": 0, "efficiency_of_an_ideal_solar_cell_0.5_μm_thick_by_direct_absorption_percent": 0.0}, "ground_state": {"method": "r²SCAN+rVV10", "program": "dft", "energy_above_hull_meV_per_atom": 102, "magnetic_order": "antiferromagnetic"}, "notes_on_the_results": {"notes": ["Every transition is moved up by 2.56 eV, which makes the least direct gap 3.67 eV, as in HSE06. That is also its band gap, to within 0.02 eV.", "The transition across r²SCAN+rVV10's least direct gap, at Γ, is forbidden or nearly so: its Kane energy 2|p|²/m is under 0.01 eV. No transition at that point up to 3.0 eV higher has a mean Kane energy of 1 eV.", "Direct absorption that is under 1 per μm, but can still matter in a thick piece, begins at the least direct gap of 3.67 eV.", "Some polarisation reaches 1 per μm at 5.42 eV, and each has done so by 5.66 eV. But they don't all reach it at once until 5.94 eV.", "Up to 11 eV, the mean ε₂, smoothed by 0.1 eV, has peaks of 2.0 at 6.7 eV, 0.98 at 7.8 eV, 2.6 at 9.2 eV and 3.2 at 10.1 eV.", "The shift exceeds the gap that it corrects, so the strength of the absorption near the edge is uncertain. Where that absorption is strong, the index is uncertain too, even at long wavelengths. In a magnet one shift for all transitions is crude, and those within an ion's own shell, which colour many such crystals, are missing. With Pu, spin–orbit coupling could lower the edge by anything from almost nothing to about 1.2 eV, and no value from this spectrum is corrected for that. If p, d or f levels of Pu form a band edge, spin–orbit coupling mixes them, which can brighten a weak or forbidden transition, though not one that parity forbids, and can shrink the spread between polarisations. r²SCAN+rVV10 misplaces the f levels of Pu, so the transitions from or to them are unreliable.", "The remaining notes are on the crystal's structure and ground state.", "The ground state's moments on plutonium are the spins alone, without the orbital moments that spin–orbit coupling brings. The real moments on plutonium, and their order, may be quite different, or they may vanish."]}, "run_times": {"this_property": ["HSE06 single point with band energies, 2 runs (12 atoms, 24 k-points, bands at 6 k-points, spin-polarised): 7.9 to 8.6 min each on 16 vCPUs (Intel Xeon).", "PBEsol+U single point, 2 runs (12 atoms, 8 k-points, spin-polarised): 23 to 39 s each on 4 vCPUs (Intel Xeon).", "PBEsol+U search for the lowest filling of the orbitals (12 atoms, 8 k-points, spin-polarised, light settings): 67 s on 4 vCPUs (Intel Xeon).", "r²SCAN+rVV10 single point with independent-particle optics, 2 runs (12 atoms, 120 k-points, spin-polarised): 2.6 min (1 k-point for the optics, 44 empty bands) and 16 min (93 empty bands, k·p interpolation between the k-points) on 16 vCPUs (Intel Xeon).", "Together these used 9.4 vCPU-hours."]}}